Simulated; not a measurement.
{"formula": "KCu4AsS4", "space_group": "P2_1", "property": "doping limits", "method": {"name": "r²SCAN supercells of the charged native defects, at one k-point, corrected for their size, and set against HSE06's band edges", "program": "VASP 6.6.1, with our DFT code for the band edges and the permittivity, and pydefect 0.10.1 for the correction", "known_error": "Where two crystals' limits differed by 0.75 eV or more, the one with the lower value had reached the higher measured carrier density in 26 of 26 p-type pairs, mostly against three oxides, and 36 of 47 n-type ones, and in wide gaps the limits can be too hopeful by 0.7 eV or more."}, "notes": ["A limit is the Fermi level at which the first of these native defects costs nothing, and says nothing of whether a dopant dissolves or is shallow.", "The remaining notes are on the crystal's structure and ground state.", "r²SCAN puts Cu's and Ag's filled d levels too high, so such a compound's gap is typically 0.6 to 1.1 eV too narrow, and can close."], "structure": {"cell": {"a": 6.498, "b": 6.388, "c": 9.571, "beta": 102.97}, "sites": [["K", "2a", 0.1749, 0, 0.1363], ["Cu", "2a", 0.1347, 0.4907, 0.3889], ["Cu", "2a", 0.2065, 0.143, 0.5462], ["Cu", "2a", 0.4242, 0.1156, 0.8739], ["Cu", "2a", 0.48, 0.8543, 0.514], ["As", "2a", 0.3014, 0.6392, 0.7474], ["S", "2a", 0.0375, 0.4421, 0.6017], ["S", "2a", 0.1138, 0.9059, 0.8082], ["S", "2a", 0.3438, 0.4379, 0.9481], ["S", "2a", 0.4391, 0.622, 0.341]], "relaxed_in": "r²SCAN", "starting_structure": "a measured one from the Crystallography Open Database"}, "values": {"host_band_gap_eV": 2.25, "p_type_limit_above_valence_band_eV": -0.04, "n_type_limit_below_conduction_band_eV": 1.1, "growth_for_these_limits": "the only one that competing phases leave", "are_only_lower_bounds": true}, "ground_state": {"method": "r²SCAN", "program": "our DFT code", "energy_above_hull_meV_per_atom": 21, "magnetic_order": "none"}, "notes_on_the_results": {"notes": ["The limits are from vacancies of K, Cu, As and S; the vacancy of a whole AsS₃ ion; interstitial K, Cu, As and S; the antisites S on K, S on Cu, S on As, K on S, Cu on S, As on K, As on Cu, K on As, Cu on As and As on S. Of the sites of Cu and S, only three each were calculated. Net charges are in brackets, with any spin. With its electrons paired, each is taken at its usual charges, or, if it has none, at growing charges of both signs, up to one that is too great for it, and beyond 4 only as far as its ions' full charges lead. Unpaired electrons are tried where one of those states has a level for them. A listed state needn't be the defect's stable one anywhere in the gap, and at a high charge may include carriers that the host traps beside it. No molecular ion was calculated as an interstitial. The supercell has 80 atoms, and its images lie 12.1 Å apart. There, at one mean-value k-point, away from Γ, VASP relaxed 129 defect structures with PBEsol, and then, with r²SCAN, each defect's best at each charge that it held. A relaxation stops, often at its first step in the second functional, once it is predicted to gain under 4 meV more in the first or 8 meV in the second, and that gain is counted. One that runs out of steps may have up to 50 meV left. The size correction (after Kumagai and Oba) uses a static permittivity of 9.0 to 13.6 by axis.", "Aligned by the mean electrostatic potential, HSE06's valence-band top lies 0.67 eV below r²SCAN's, and its conduction-band bottom 0.13 eV above r²SCAN's, whose gap is 1.44 eV with the supercell's settings. The chemical potentials are bounded by the crystal's competing phases, calculated in our DFT code with r²SCAN at 0 K. Any lower form of its own formula is ignored. These energies put the crystal 21 meV per atom above its competing phases of other formulas, which is within the functional's error, so it is taken as level with them, which narrows the chemical potentials' range or fixes them.", "p-type limit: −0.04 eV, counted from the valence-band top into the gap, and so inside the band. Only with the Fermi level there would interstitial Cu (+) cost nothing. By HSE06's edges that is too near the edge to tell whether p-type doping is hindered. This is with chemical potentials, counted from the elements at 0 K, of −2.14 eV for K, −0.08 eV for Cu, −0.03 eV for As and −0.60 eV for S, in equilibrium with solid Cu₉As₄S₁₂ (structure by analogy), solid CuAsS from the Materials Project, solid KCu₂S₂ from the Materials Project and solid KCu₃S₂ (structure by analogy). The limit depends on how stable solid KCu₃S₂ really is, for which only a predicted structure was used.", "In that growth, with the Fermi level at the valence-band top, the formation energies, in the order in which the donors would pin it, are 0.04 eV for interstitial Cu (+), 0.75 eV for As on Cu (2+), 0.44 eV for the S vacancy (+, spin 1/2), 1.66 eV for the AsS₃ vacancy (3+), 0.60 eV for interstitial K (+), 1.96 eV for K on S (3+), 1.40 eV for the S vacancy (2+), 1.43 eV for K on S (2+, spin 1/2), 1.60 eV for interstitial As (2+, spin 1/2), 2.43 eV for interstitial As (3+), 0.92 eV for Cu on S (+), 2.22 eV for As on K (2+), 1.22 eV for S on As (+), 1.28 eV for interstitial As (+), 2.58 eV for the AsS₃ vacancy (2+, spin 1/2), 1.31 eV for K on S (+), 1.74 eV for As on Cu (+, spin 1/2), 1.82 eV for As on K (+, spin 1/2) and 2.46 eV for S on Cu (+). Where a defect costs more at a greater charge, by these energies it never takes that charge with the Fermi level in the gap. Interstitial Cu (+) has 3 S at 2.20 to 2.37 Å and 3 Cu at 2.44 to 2.56 Å.", "n-type limit: 1.10 eV, counted from the conduction-band bottom into the gap. With the Fermi level there, the Cu vacancy (−) costs nothing. This is in the same growth. The limit depends on how stable solid KCu₃S₂ really is, for which only a predicted structure was used.", "In that growth, with the Fermi level at the conduction-band bottom, the formation energies, in the order in which the acceptors would pin it, are −1.10 eV for the Cu vacancy (−), −0.83 eV for the K vacancy (−), −0.52 eV for As on S (−), −0.93 eV for Cu on As (2−), −0.38 eV for Cu on As (−, spin 1/2), −0.99 eV for S on K (3−), −0.91 eV for the As vacancy (3−), −0.44 eV for the As vacancy (2−, spin 1/2), −0.07 eV for K on As (2−), −0.06 eV for interstitial S (2−), 0.27 eV for the S vacancy (2−), 0.34 eV for S on K (2−, spin 1/2), 1.25 eV for Cu on S (3−), 0.70 eV for K on As (−, spin 1/2), 0.91 eV for the S vacancy (−, spin 1/2), 1.03 eV for Cu on S (−), 1.09 eV for S on K (−), 1.65 eV for interstitial S (−, spin 1/2) and 2.17 eV for K on S (−). Where a defect costs more at a greater charge, by these energies it never takes that charge with the Fermi level in the gap. For K on S (3−) there is only a rough estimate from PBEsol, by which it would pin the Fermi level later. Around the Cu vacancy (−), its 3 nearest S (at first 2.26 to 2.29 Å away) move by under 0.05 Å on average, and its 3 nearest Cu (at first 2.62 to 2.66 Å away) move by up to 0.3 Å inwards.", "Interstitial As (5+), interstitial As (4+), S on K (+), S on K (3+), S on K (2+), S on Cu (3+), S on Cu (2+), Cu on S (3+), Cu on S (2+), As on K (4+), As on K (3+), As on Cu (4+) and As on Cu (3+) are left out, since each doesn't hold that charge here, and takes electrons from the valence band or from distant atoms. Cu on S (2−) is left out, since it doesn't hold that charge here, and gives electrons to the conduction band or to distant atoms. Whether a defect holds a charge was tested only in PBEsol or r²SCAN, so a state that is left out might be held with the Fermi level between r²SCAN's band edge and HSE06's. The p-type limit lies beyond r²SCAN's own band edge, so such a state could pin the Fermi level sooner. Cu on K wasn't calculated, being neutral at the ions' usual charges. But such an added ion may take another charge, so a limit may be too hopeful. A hole or an electron in a wide orbital that is made of a band's own states is taken to move with that band's edge from r²SCAN to HSE06. The formation energies above include that change, which is 1.35 eV for the S vacancy (2+), 1.35 eV for interstitial As (3+), 0.67 eV for interstitial As (2+, spin 1/2), 1.35 eV for S on Cu (+), 1.35 eV for K on S (3+), 0.67 eV for K on S (2+, spin 1/2), 1.35 eV for As on K (2+), 0.67 eV for As on K (+, spin 1/2), 0.67 eV for As on Cu (+, spin 1/2), 0.67 eV for interstitial S (−, spin 1/2) and 0.67 eV for S on K (2−, spin 1/2)."]}, "run_times": {"this_property": ["Our DFT code, r²SCAN single point (20 atoms, 24 k-points): 24 s on 4 vCPUs (AMD EPYC).", "Our DFT code, HSE06 single point with band energies (20 atoms, 48 k-points, bands at 4 k-points): 4.7 min on 32 vCPUs (AMD EPYC).", "Our DFT code, r²SCAN single point with band energies (20 atoms, 48 k-points, bands at 4 k-points): 16 s on 4 vCPUs (AMD EPYC).", "Our DFT code, r²SCAN DFPT Γ-point phonons, permittivity and Born charges with their ground state (20 atoms, 60 k-points, further k-points of its own for the field's response): 3.3 min on 16 vCPUs (AMD EPYC).", "pydefect, finite-size charge corrections, 169 runs: 2 to 4 s each on 4 vCPUs, summing to 6.8 min.", "Its runs, timed or not, include those on the perfect crystal, and any on an element, but not those behind its hull of competing phases."]}}